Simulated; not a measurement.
{"formula": "C12H10Cl3P", "space_group": "C2/c", "property": "orbital make-up of the electronic states", "method": {"name": "r²SCAN+rVV10, with Löwdin's projections of the states", "program": "our DFT code", "known_error": "In our tests on 61 crystals, our DFT code and VASP agreed within 0.05 eV on a centre and 1 point on a share nine times in ten, but another choice of orbitals often changes a share by 10 to 60% of itself, and typically moves a centre by 0.1 eV, or by 0.3 for an early metal's d and 0.7 for a metal's p."}, "notes": ["Our DFT code projects the states on free atoms' orbitals, made orthogonal by Löwdin's method, and our own script averages over energy, so counts and shares are approximate.", "A shell's centre is the mean energy of the middle 80% of its filled states, over all its element's atoms, and its marks are the means around their 10% and 90% points. Its count includes its share of the bonds, so a formally empty shell has one too.", "Energies are from the valence-band top, and states are counted down to −12 eV, or −17 for C 2p, P 3p and Cl 3p. A shell may have gaps between its marks, so its centre is a mean and needn't be a level. Weight in a distant band can pull a mark far out, and the centre too.", "The shares of the highest filled and the lowest empty state are means over any states that are degenerate with them. Those within 0.3 eV can differ, since a flatter band nearby can outweigh that state.", "The rest of the states lies in shells that aren't named, such as most elements' outer s, or in no orbital, as between the atoms.", "The remaining notes are on the crystal's structure and ground state.", "In a crystal of molecules, the gap in r²SCAN+rVV10 was typically 35 to 45% narrower than by G₀W₀ in our tests."], "values": {"filled_shells": {"C 2p": {"electrons_per_atom": 3.1, "centre_eV": null, "lower_mark_eV": null, "upper_mark_eV": -0.4}, "H 1s": {"electrons_per_atom": 0.7, "centre_eV": -5.13, "lower_mark_eV": -9.2, "upper_mark_eV": -2.5}, "P 3p": {"electrons_per_atom": 2.5, "centre_eV": null, "lower_mark_eV": null, "upper_mark_eV": -3.4}, "Cl 3p": {"electrons_per_atom": 5.3, "centre_eV": -2.09, "lower_mark_eV": -5.3, "upper_mark_eV": -0.6}}, "shares_within_0.3_eV_of_the_valence_band_top_percent": {"C 2p": 78, "Cl 3p": 21, "the rest": 1}, "shares_within_0.3_eV_of_the_conduction_band_bottom_percent": {"C 2p": 35, "Cl 3p": 24, "P 3p": 20, "H 1s": 1, "the rest": 21}, "shares_of_the_highest_filled_state_percent": {"C 2p": 84, "Cl 3p": 15}, "shares_of_the_lowest_empty_state_percent": {"C 2p": 40, "Cl 3p": 21, "P 3p": 21, "H 1s": 1, "the rest": 18}}, "structure": {"cell": {"a": 14.406, "b": 10.604, "c": 7.879, "beta": 96.53}, "sites": [["C", "8f", 0.1099, 0.3234, 0.3033], ["C", "8f", 0.1118, 0.4423, 0.3787], ["C", "8f", 0.1922, 0.2635, 0.271], ["C", "8f", 0.1975, 0.5006, 0.4235], ["C", "8f", 0.2199, 0.0602, 0.604], ["C", "8f", 0.2226, 0.1782, 0.6815], ["H", "8f", 0.0481, 0.4898, 0.4029], ["H", "8f", 0.1531, 0.0162, 0.5633], ["H", "8f", 0.1583, 0.226, 0.7021], ["H", "8f", 0.1899, 0.1711, 0.2122], ["H", "8f", 0.1988, 0.4071, 0.9826], ["P", "4e", 0, 0.2437, 0.25], ["Cl", "4e", 0, 0.0531, 0.25], ["Cl", "8f", 0.0243, 0.2415, 0.9729]], "relaxed_in": "r²SCAN+rVV10", "starting_structure": "a measured one from the Crystallography Open Database"}, "ground_state": {"method": "r²SCAN+rVV10", "program": "our DFT code", "energy_above_hull_meV_per_atom": 151, "magnetic_order": "none"}, "notes_on_the_results": {"notes": ["Part of C 2p lies far down, among the s bands, which pull its lower mark down to −10.9 eV, and can pull its centre too, which comes out at −4.51 eV, so neither is given as a value.", "Part of P 3p lies far down, among the s bands, which pull its lower mark down to −15.1 eV, and can pull its centre too, which comes out at −7.52 eV, so neither is given as a value."]}, "run_times": {"this_property": ["Our DFT code, r²SCAN+rVV10 single point with density of states (52 atoms, 36 k-points, 7×7×7 k-mesh for the density of states): 1.9 min on 16 vCPUs (Intel Xeon)."]}}